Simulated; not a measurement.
{"formula": "KNaV4O9·2H2O", "space_group": "C2/c", "property": "magnetic ordering temperature, exchange couplings and magnons", "method": {"name": "r²SCAN+U (U = 1 eV on V) fit to collinear orders' energies, with a classical Monte Carlo", "program": "The DFT code and UppASD 6.0.2", "known_error": "On oxides and fluorides with a U it was mostly too low, and came within a quarter of the measured ordering temperature for 7 of 9 in our first test but only 1 of 11 in a second, where it gave 0.1 to 2 times the measured one, and it was far too high for a ferromagnetic iodide."}, "notes": ["These values belong to the calculated collinear order, which may well not be the real one, and another order would have others.", "The couplings are from the energies of collinear orders, with the relaxed crystal held. 24 runs were made, in cells of up to 84 atoms. The k-meshes have 8 to 27 points.", "The model leaves out anisotropy, which can hold a collinear order against a small gain.", "The Curie–Weiss temperature is much rougher than an ordering temperature, and can have the wrong sign where couplings compete.", "A coupling's neighbours are the number of such pairs that an atom of its first site has, on average.", "With the same couplings, quantum spins S would have mean-field and Curie–Weiss temperatures (S + 1)/S times as large as these classical ones.", "With a U the couplings and magnons may still be too strong. Classical spins order too low, which can hide that in the temperature.", "An element's sites are numbered as they come in the structure.", "The remaining notes are on the crystal's structure and ground state.", "r²SCAN+U can choose the wrong magnetic order, or give one to a crystal that really has none.", "A U can give moments to a compound with one d electron that really has none, as it does the metal SrVO₃, and VO₂, whose ions really pair."], "caution": "Some of these results are doubtful; see the notes after them.", "values": {"neel_temperature_K": null, "mean_field_temperature_K": null, "curie_weiss_temperature_K": 16, "model_keeps_the_order": false, "magnon_bandwidth_meV": null, "mean_spins_with_what_they_induce_μB": {"V1": 1.0, "V2": 1.0}, "chief_couplings": [{"pair": "V1–V1", "distance_Å": 2.98, "neighbours": 1, "spins": "opposed", "J_meV": 2.42}, {"pair": "V1–V1", "distance_Å": 3.9, "neighbours": 1, "spins": "parallel", "J_meV": -1.22}, {"pair": "V1–V1", "distance_Å": 5.06, "neighbours": 1, "spins": "parallel", "J_meV": -0.5}, {"pair": "V1–V1", "distance_Å": 6.54, "neighbours": 1, "spins": "opposed", "J_meV": -0.09}, {"pair": "V2–V2", "distance_Å": 2.99, "neighbours": 1, "spins": "opposed", "J_meV": 4.67}, {"pair": "V2–V2", "distance_Å": 3.75, "neighbours": 1, "spins": "parallel", "J_meV": -0.97}, {"pair": "V2–V2", "distance_Å": 5.1, "neighbours": 1, "spins": "parallel", "J_meV": -0.63}, {"pair": "V2–V2", "distance_Å": 5.93, "neighbours": 1, "spins": "opposed", "J_meV": -0.09}, {"pair": "V1–V2", "distance_Å": 3.03, "neighbours": 1, "spins": "parallel", "J_meV": 4.29}, {"pair": "V1–V2", "distance_Å": 3.03, "neighbours": 1, "spins": "parallel", "J_meV": 3.96}, {"pair": "V1–V2", "distance_Å": 3.58, "neighbours": 1, "spins": "opposed", "J_meV": -2.9}, {"pair": "V1–V2", "distance_Å": 3.6, "neighbours": 1, "spins": "opposed", "J_meV": -2.85}, {"pair": "V1–V2", "distance_Å": 5.3, "neighbours": 1, "spins": "opposed", "J_meV": -0.12}, {"pair": "V1–V2", "distance_Å": 5.4, "neighbours": 1, "spins": "opposed", "J_meV": -0.03}]}, "structure": {"cell": {"a": 8.266, "b": 15.51, "c": 8.346, "beta": 90.37}, "sites": [["K", "4e", 0, 0.0117, 0.25], ["Na", "4e", 0, 0.3475, 0.25], ["V", "8f", 0.0976, 0.7965, 0.0378], ["V", "8f", 0.2069, 0.2916, 0.844], ["O", "4e", 0, 0.7572, 0.25], ["O", "8f", 0.0966, 0.1, 0.5214], ["O", "8f", 0.1052, 0.2515, 0.039], ["O", "8f", 0.1724, 0.4523, 0.1522], ["O", "8f", 0.2075, 0.3962, 0.8345], ["O", "8f", 0.2095, 0.2541, 0.3549], ["H", "8f", 0.1638, 0.4886, 0.6895], ["H", "8f", 0.1856, 0.4536, 0.0367]], "relaxed_in": "r²SCAN+U (U = 1 eV on V)", "starting_structure": "a measured one from the Crystallography Open Database"}, "ground_state": {"method": "r²SCAN+U", "program": "dft", "energy_above_hull_meV_per_atom": 13, "magnetic_order": "antiferromagnetic"}, "notes_on_the_results": {"notes": ["They are fitted to E = −Σ J e·e over pairs of unit vectors, so a positive J favours parallel spins. There are 16 couplings, out to 6.5 Å, which take in those of longer bonds. Of the couplings, 2 are too small to tell from none, and taken as none. The fit has no separate term for 5 bonds within that reach, the shortest at 5.99 Å, so their couplings are either missing or taken in by others. The fit misses the energies by 0.02 meV per spin, where those energies span 14 meV per spin.", "All of one atom's couplings add up to: V1 +10.1, V2 +7.98 meV. In such a sum each counts as positive where it favours this order. In the model, parallel spins lie 2.5 meV per spin above this order, with the structure held.", "Cooled in UppASD, the model ends in a spiral or canted state, 0.46 meV per spin below this order. That gain is 9.2% of the cooled state's energy. In that state the V2–V2 pairs at 2.99 Å that are opposed in this order have a mean cosine of +0.47, and the V1–V2 pairs at 3.60 Å that are opposed in this order have a mean cosine of −0.31.", "In a classical Monte Carlo (UppASD) the cooled state orders at 10 K, against 40 K in mean field. Since that state isn't the collinear order that was calculated, neither of its temperatures is given as a value. In one direction its order has next to no stiffness, since its layers or chains are hardly coupled or since couplings cancel, and a lone layer or chain of such spins never quite orders. So the Monte Carlo's figure is only an estimate: the temperature at which the order spreads across the finite sample that was simulated, or across one of its layers. Whether and where the real crystal orders would depend on its anisotropy and on quantum fluctuations, which are left out."]}, "run_times": {"this_property": ["r²SCAN+U single point, 24 runs (spin-polarised): from 17 s (42 atoms, 3×3×3 k-mesh) to 46 s (84 atoms, 12 k-points) on 16 vCPUs (AMD EPYC), summing to 11 min.", "UppASD, classical Heisenberg Monte Carlo temperature scan with the model's ground state (8 spins and 40 couplings per cell, supercells of some thousands of spins): 72 s on 16 vCPUs (Intel Xeon).", "Together these used 3.2 vCPU-hours."]}}